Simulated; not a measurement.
{"formula": "CaMgAuGa", "space_group": "C2/m", "property": "electric field gradients and quadrupole couplings", "method": {"name": "r²SCAN", "program": "dft", "known_error": "These runs use's own PAW data, which differ from the ground state's."}, "notes": ["The gradients are for atoms at rest. Vzz is the tensor's principal value of largest size. A coupling is the size of eQVzz/h, for the isotope's tabulated quadrupole moment Q (Stone, IAEA, INDC(NDS)-0833, 2021).", "Spin–orbit coupling is left out, which can move the gradients at and beside Au. In our tests it moved some heavy elements' by next to nothing, and Bi's in Bi₂Se₃ by over half."], "caution": "Some of these results are doubtful; see the notes after them.", "structure": {"cell": {"a": 10.291, "b": 4.499, "c": 7.522, "beta": 95.49}, "sites": [["Ca", "4i", 0.0737, 0, 0.2782], ["Mg", "4i", 0.3465, 0, 0.0607], ["Au", "4i", 0.2184, 0, 0.7224], ["Ga", "4i", 0.3734, 0, 0.4393]], "relaxed_in": "r²SCAN", "starting_structure": "a calculated one from the Open Quantum Materials Database"}, "values": {"sites": {"Ca": {"Vzz_1e21_V_per_m2": 2.37, "asymmetry": 0.42, "isotope": "43Ca", "quadrupole_coupling_size_MHz": 2.34, "highest_NQR_line_MHz": 0.492}, "Mg": {"Vzz_1e21_V_per_m2": 1.52, "asymmetry": 1.0, "isotope": "25Mg", "quadrupole_coupling_size_MHz": 7.29, "highest_NQR_line_MHz": 1.93}, "Au": {"Vzz_1e21_V_per_m2": 12.0, "asymmetry": 0.95, "Vzz_axis": "along a (towards a neighbouring Ca)", "isotope": "197Au", "quadrupole_coupling_size_MHz": 159, "highest_NQR_line_MHz": 90.4}, "Ga": {"Vzz_1e21_V_per_m2": 4.15, "asymmetry": 0.05, "isotope": "69Ga", "quadrupole_coupling_size_MHz": 17.2, "highest_NQR_line_MHz": 8.59}}}, "ground_state": {"method": "r²SCAN", "program": "dft", "energy_above_hull_meV_per_atom": 54, "magnetic_order": "none"}, "notes_on_the_results": {"notes": ["By Löwdin's projections in the DFT code, Au's d orbitals hold 9.65 electrons, and dxy + dx²−y² − (dxz + dyz)/2 − dz² is 0.00, with z along the axis of Vzz. These counts move charge from anions to cations, so they compare only between sites with like neighbours, and to about 0.03 electron. A positive imbalance makes Vzz more positive, but uneven p orbitals, which aren't counted, often outweigh it.", "The gradient at Au is less sure than the known error says. Those of linear gold(I) were 11 to 38% too small, and those of square-planar gold(III) up to 1.9 mm/s off, most of all where the measured one is near zero.", "At Ca, Mg and Ga, a coarser mesh of k-points may change the gradient by up to a quarter, or by 0.04 × 10²¹ V/m² where it is small.", "Where the asymmetry is near 1, Vzz's sign and axis say little."]}, "run_times": {"this_property": ["r²SCAN single point with electric field gradients (8 atoms, 2,560 k-points): 70 s on 16 vCPUs (Intel Xeon).", "r²SCAN single point with electric field gradients on a coarser k-mesh as a check (8 atoms, 1,280 k-points): 69 s on 4 vCPUs (Intel Xeon).", "r²SCAN single point (8 atoms, 576 k-points): 12 s on 16 vCPUs (AMD EPYC).", "Together these used 26 vCPU-minutes."]}}